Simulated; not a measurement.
{"property": "binding energies and charge levels of a defect pair", "host": "monoclinic ZrO₂", "formula": "ZrO2", "space_group": "P2_1/c", "defect": "Ga on a site of Zr next to Ta on a site of Zr", "symbol": "Ga_Zr–Ta_Zr", "method": "The defects' values and the gaps are calculated by DFT, and not measured. The main ones are the hybrid HSE06's, with PBE0's and r²SCAN's beside them where those were obtained. The program is the DFT code, a plane-wave PAW code, at 420 eV, with one mean-value k-point in each supercell. In every functional the cell is held at r²SCAN's lattice, and the host's sites and the distances between them are r²SCAN's. At each charge r²SCAN relaxed many starts in the small cell (sites, bonds made or broken, spins and random moves), and the best of those in the main cell. HSE06 then relaxed the best few at the charges that might be stable, with further starts where a carrier might settle on one atom. PBE0, whose gap is wider, relaxed HSE06's lowest states again. Charged cells have Kumagai and Oba's correction (Phys. Rev. B 89, 195205), by our own code, with the static permittivity. Band edges are the perfect crystal's in the same functional, a hybrid's from a coarse mesh plus r²SCAN's change to a fine one, and they aren't shifted to the measured gap. As a check of the size, r²SCAN's lowest structures were relaxed again in the large cell. There is no spin–orbit coupling, dispersion term or vibrational energy. Each run's spin is collinear and fixed. Open shells with no net spin were tried only on dangling bonds in a covalent crystal, or where some moments had turned over by themselves. Holes on separate anions were mostly tried only with parallel spins, so their net spin is undecided.", "known_error": "Against 60 measured levels of pairs, most of them in Si and none a deep one in an oxide, this method's HSE06 missed by 0.09 eV on average and by at most 0.42, so close levels or spins may be in the wrong order, and 14 of the 60 came out metastable or at or beyond a band's edge. Against 18 measured binding energies HSE06 missed by 0.21 eV on average and by at most 0.74, nearly always binding too strongly. Other functionals' values weren't checked against measurements. Levels in wide-gap oxides and nitrides are probably less sure, since they move with the share of exact exchange. The large cell moved about 95% of r²SCAN's levels and bindings by 0.09 eV or less, though it tends to move a layered host's further. Searching 61 defects again, with three times the random moves, found a lower state in HSE06 for 5 of them, by 0.2 to 0.5 eV, and at 7 of 183 stable charges.", "definitions": "The two parts are nearest neighbours of their kinds of site, and an interstitial lies beside its partner or on an atom beside it. A binding energy is the separate parts' energy less the pair's, so it's positive where they attract. At a fixed charge the parts share it in the cheapest way that their counted states allow, which may leave a hole (h⁺) or an electron (e⁻) to the crystal. At a given Fermi level each has its own stable charge, and electrons come and go at that level. A neutral defect is the lowest of its neutral state and its charged ones with their carriers given to the crystal, at the band's edge or self-trapped. Each charge has the lowest sites, shape and spin that were found for it, so a level may join states on unlike sites. Levels are thermodynamic. Stable charges, structures and unlabelled values are HSE06's. A level at or just beyond an edge is of a localised state, and may lie inside the real gap, above all where HSE06's is too narrow. Another functional's values are for the same charges, from its own valence band, and may lie outside its own gap. They're left out where no such state was obtained in it, or its lowest isn't counted. A state isn't counted if a carrier has over 30% of its weight spread on the far half of the atoms, so shallow, hydrogen-like levels are missing, and such a donor or acceptor shows as charged across the gap. Nor is one in which the host breaks down at an extreme charge, by joining its anions with more holes than the parts bring or by further atoms leaving their sites, though most that have a milder charge's shape do count, as do most pairs with v_O at +2. Such states weren't searched in full. A state's energy is its cell's less the perfect cell's, with its electrons exchanged at the valence band's top and no reservoir for its atoms. Its nearest atoms are in Å from its middle. An atom's moment is the spin in its share of the cell, which can be a neighbour's dangling bond's. A small v is a vacancy.", "notes_with_values_in_HSE06_unless_they_name_another_method": ["Some of these results are doubtful; see the notes after them."], "band_gap_eV": {"HSE06": 5.21, "PBE0": 5.97, "r2SCAN": 4.16}, "binding_energies": {"at_fixed_charge": [{"reaction": "Ga_Zr(+1) + Ta_Zr(+1) → Ga_Zr–Ta_Zr(+2)", "binding_eV": {"HSE06": 0.02, "PBE0": 0.02}}, {"reaction": "Ga_Zr(0) + Ta_Zr(+1) → Ga_Zr–Ta_Zr(+1)", "binding_eV": {"HSE06": 0.13, "PBE0": 0.13}}, {"reaction": "Ga_Zr(-1) + Ta_Zr(+1) → Ga_Zr–Ta_Zr(0)", "binding_eV": {"HSE06": 0.36, "PBE0": 0.36, "r2SCAN": 0.36, "r2SCAN_in_the_large_cell": 0.36}}, {"reaction": "Ga_Zr(-1) + Ta_Zr(0) → Ga_Zr–Ta_Zr(-1)", "binding_eV": {"HSE06": 0.12, "PBE0": 0.12, "r2SCAN": 0.15, "r2SCAN_in_the_large_cell": 0.15}}, {"reaction": "Ga_Zr(-1) + Ta_Zr(0) + 2 e⁻ → Ga_Zr–Ta_Zr(-3)", "binding_eV": {"HSE06": 0.19}}], "by_fermi_level_in_HSE06": [{"fermi_level": "the host's own trapped hole's", "reaction": "Ga_Zr(+2) + Ta_Zr(+1) + e⁻ → Ga_Zr–Ta_Zr(+2)", "doubt": "Undecided, since in HSE06 it would move by -1.0 eV with the rearranged states that aren't counted.", "binding_eV": {"HSE06": -0.06}}, {"fermi_level": "mid-gap", "reaction": "Ga_Zr(-1) + Ta_Zr(+1) → Ga_Zr–Ta_Zr(0)", "binding_eV": {"HSE06": 0.36}}, {"fermi_level": "the conduction band's bottom", "reaction": "Ga_Zr(-1) + Ta_Zr(0) + 2 e⁻ → Ga_Zr–Ta_Zr(-3)", "binding_eV": {"HSE06": 0.19}}], "between_neutral_defects_in_HSE06": {"binding_eV": {"HSE06": 4.15}, "with_their_carriers_in_the_crystal": []}, "further_apart_in_r2SCAN": {"charge": 0, "about": "Some pairings beyond nearest neighbours, on the nearest pair's kinds of site, each relaxed once at its spin, with no search. A negative energy means that it's bound more strongly.", "pairings": [{"sites_apart_Å": 4.56, "energy_above_the_nearest_pair_eV": {"r2SCAN": 0.21}}]}}, "stable_charges_in_HSE06": [2, 1, 0, -1, -3], "charge_transition_levels": [{"transition": "(+2/+1)", "above_valence_band_eV": {"HSE06": 0.37, "PBE0": 0.75}, "below_conduction_band_in_HSE06_eV": 4.84}, {"transition": "(+1/0)", "above_valence_band_eV": {"HSE06": 0.55, "PBE0": 0.94}, "below_conduction_band_in_HSE06_eV": 4.65}, {"transition": "(0/-1)", "above_valence_band_eV": {"HSE06": 4.81, "PBE0": 5.21, "r2SCAN": 4.08, "r2SCAN_in_the_large_cell": 4.08}, "below_conduction_band_in_HSE06_eV": 0.4}, {"transition": "(-1/-3)", "above_valence_band_eV": {"HSE06": 5.17, "PBE0": 5.57, "r2SCAN": 4.47, "r2SCAN_in_the_large_cell": 4.49}, "below_conduction_band_in_HSE06_eV": 0.03}], "levels_of_metastable_charges_between": [{"transition": "(-1/-2)", "above_valence_band_eV": {"HSE06": 5.2, "PBE0": 5.59, "r2SCAN": 4.36, "r2SCAN_in_the_large_cell": 4.36}, "below_conduction_band_in_HSE06_eV": 0.01}, {"transition": "(-2/-3)", "above_valence_band_eV": {"HSE06": 5.15, "PBE0": 5.54, "r2SCAN": 4.58, "r2SCAN_in_the_large_cell": 4.61}, "below_conduction_band_in_HSE06_eV": 0.06}], "parts_alone": {"Ga_Zr": {"stable_charges_in_HSE06": [2, 1, 0, -1], "charge_transition_levels": [{"transition": "(+2/+1)", "above_valence_band_eV": {"HSE06": 0.26, "PBE0": 0.63}, "below_conduction_band_in_HSE06_eV": 4.95}, {"transition": "(+1/0)", "above_valence_band_eV": {"HSE06": 0.48, "PBE0": 0.86}, "below_conduction_band_in_HSE06_eV": 4.73}, {"transition": "(0/-1)", "above_valence_band_eV": {"HSE06": 0.78, "PBE0": 1.17, "r2SCAN": 0.15, "r2SCAN_in_the_large_cell": 0.14}, "below_conduction_band_in_HSE06_eV": 4.42}]}, "Ta_Zr": {"stable_charges_in_HSE06": [1, 0], "charge_transition_levels": [{"transition": "(+1/0)", "above_valence_band_eV": {"HSE06": 4.57, "PBE0": 4.96, "r2SCAN": 3.87, "r2SCAN_in_the_large_cell": 3.87}, "below_conduction_band_in_HSE06_eV": 0.64}]}}, "states": [{"method": "HSE06", "charge": 2, "stable_for_fermi_levels_eV": [0.0, 0.37], "net_spin_μB": 2, "structure": "One Ga lies 0.30 Å from a 7-fold site of Zr, with 5 O at 1.89 to 2.12 Å. One Ta lies on a 7-fold site of Zr, with 7 O at 1.95 to 2.26 Å. Those two atoms are 3.59 Å apart. Its largest moments, in μB, are 0.89 on O, 0.67 on O and 0.27 on O.", "energy_eV": {"HSE06": -5337.605}, "of_which_Kumagai_Oba_correction_eV": 0.068, "nearest_atoms": ["Ga -0.87 -0.07 -1.56", "Ta 0.87 0.07 1.56", "O -2.59 0.65 -1.86", "O -0.21 0.99 -0.09", "O 2.01 1.49 0.87", "O 0.35 -1.40 -2.35", "O 2.51 -1.00 1.87", "O 0.32 -1.44 0.40", "O 0.14 1.25 -2.71", "O -0.63 1.16 2.46", "O 1.59 0.73 3.41", "O -2.02 -1.71 -0.85", "O -0.22 -1.42 2.85", "O -1.71 -0.99 -3.80", "O -1.35 -1.79 -5.92"], "next_state_found": {"method": "HSE06", "higher_by_eV": {"HSE06": 0.16}, "net_spin_μB": 2, "structure": "One Ga lies 0.30 Å from a 7-fold site of Zr, with 6 O at 1.96 to 2.12 Å. One Ta lies on a 7-fold site of Zr, with 7 O at 1.95 to 2.25 Å. Those two atoms are 3.65 Å apart. Its largest moments, in μB, are 0.89 on O and 0.84 on O."}}, {"method": "HSE06", "charge": 1, "stable_for_fermi_levels_eV": [0.37, 0.55], "net_spin_μB": 1, "structure": "One Ga lies 0.34 Å from a 7-fold site of Zr, with 6 O at 1.91 to 2.15 Å. One Ta lies on a 7-fold site of Zr, with 7 O at 1.95 to 2.27 Å. Those two atoms are 3.74 Å apart. Its largest moments, in μB, are 0.89 on O.", "energy_eV": {"HSE06": -5337.235}, "of_which_Kumagai_Oba_correction_eV": -0.028, "nearest_atoms": ["Ga -0.91 -0.09 -1.63", "Ta 0.91 0.09 1.63", "O -2.60 0.80 -1.70", "O 2.05 1.52 0.96", "O 0.39 -1.45 0.52", "O 2.56 -0.96 1.96", "O 0.18 1.27 -2.63", "O -1.68 -0.98 -3.28", "O 0.58 -1.35 -2.25", "O -0.59 1.19 2.55", "O -0.17 0.98 -0.03", "O 1.64 0.76 3.50", "O -2.00 -1.66 -0.66", "O -0.18 -1.40 2.95"], "next_state_found": {"method": "HSE06", "higher_by_eV": {"HSE06": 0.04}, "net_spin_μB": 1, "structure": "One Ta lies on a 7-fold site of Zr, with 7 O at 1.93 to 2.27 Å. One Ga lies 0.33 Å from a 7-fold site of Zr, with 6 O at 1.92 to 2.14 Å. Those two atoms are 3.18 Å apart. Its largest moments, in μB, are 0.90 on O."}}, {"method": "HSE06", "charge": 0, "stable_for_fermi_levels_eV": [0.55, 4.81], "net_spin_μB": 0, "structure": "One Ga lies on a 7-fold site of Zr, with 6 O at 1.92 to 2.25 Å. One Ta lies on a 7-fold site of Zr, with 7 O at 1.94 to 2.30 Å. Those two atoms are 3.53 Å apart.", "energy_eV": {"HSE06": -5336.681}, "of_which_Kumagai_Oba_correction_eV": 0, "nearest_atoms": ["Ga 0.15 1.09 -1.38", "Ta -0.15 -1.09 1.38", "O -1.45 2.14 -1.58", "O -1.34 0.26 2.10", "O 1.48 -0.27 0.65", "O -1.76 -2.23 1.06", "O -0.55 0.33 -3.12", "O -0.80 -0.43 -0.44", "O 0.95 2.30 0.07", "O 0.48 -2.56 2.70", "O 1.74 -0.03 -2.12", "O 0.90 -0.11 3.06", "O 1.36 2.61 -2.52", "O 0.90 -2.72 0.15"], "next_state_found": {"method": "HSE06", "higher_by_eV": {"HSE06": 0.05}, "net_spin_μB": 0, "structure": "One Ga lies on a 7-fold site of Zr, with 6 O at 1.92 to 2.26 Å. One Ta lies on a 7-fold site of Zr, with 7 O at 1.95 to 2.23 Å. Those two atoms are 3.72 Å apart."}}, {"method": "HSE06", "charge": -1, "stable_for_fermi_levels_eV": [4.81, 5.17], "net_spin_μB": 1, "structure": "One Ga lies on a 7-fold site of Zr, with 6 O at 1.92 to 2.23 Å. One Ta lies on a 7-fold site of Zr, with 7 O at 2.03 to 2.22 Å. Those two atoms are 3.71 Å apart. Its largest moments, in μB, are 0.60 on Ta.", "energy_eV": {"HSE06": -5331.872}, "of_which_Kumagai_Oba_correction_eV": 0.175, "nearest_atoms": ["Ga -0.95 -0.15 -1.59", "Ta 0.95 0.15 1.59", "O -2.54 0.91 -1.80", "O -1.90 -1.63 -0.71", "O 2.10 1.65 0.86", "O 0.57 -1.45 0.39", "O -1.62 -0.89 -3.36", "O 2.67 -0.94 1.92", "O -0.15 1.06 -0.11", "O 0.66 -1.29 -2.37", "O -0.55 1.31 2.54", "O 1.72 0.85 3.44", "O -0.11 -1.31 2.88", "O 0.26 1.35 -2.71"], "next_state_found": {"method": "HSE06", "higher_by_eV": {"HSE06": 0.08}, "net_spin_μB": 1, "structure": "One Ga lies on a 7-fold site of Zr, with 6 O at 1.93 to 2.26 Å. One Ta lies on a 7-fold site of Zr, with 7 O at 2.04 to 2.27 Å. Those two atoms are 3.50 Å apart. Its largest moments, in μB, are 0.58 on Ta."}}, {"method": "HSE06", "charge": -2, "stable_for_fermi_levels_eV": null, "net_spin_μB": 0, "structure": "One Ta lies on a 7-fold site of Zr, with 7 O at 1.87 to 2.23 Å. One Ga lies on a 7-fold site of Zr, with 7 O at 2.08 to 2.64 Å. Those two atoms are 3.46 Å apart.", "energy_eV": {"HSE06": -5326.674}, "of_which_Kumagai_Oba_correction_eV": 0.477}, {"method": "HSE06", "charge": -3, "stable_for_fermi_levels_eV": [5.17, 5.21], "net_spin_μB": 1, "structure": "One Ga lies on a 7-fold site of Zr, with 7 O at 2.11 to 2.67 Å. One Ta lies on a 7-fold site of Zr, with 7 O at 1.95 to 2.28 Å. Those two atoms are 3.19 Å apart. Its largest moments, in μB, are 0.61 on Ta.", "energy_eV": {"HSE06": -5321.527}, "of_which_Kumagai_Oba_correction_eV": 0.937, "nearest_atoms": ["Ga 1.15 -0.21 1.08", "Ta -1.15 0.21 -1.08", "O -0.68 0.77 0.72", "O 0.49 -0.92 -1.01", "O 0.05 1.68 -1.83", "O 0.13 -1.91 1.86", "O -1.81 -1.29 -2.52", "O -2.25 1.21 -2.73", "O -2.26 -1.38 0.10", "O -2.90 1.33 -0.13", "O 2.16 1.42 2.72", "O 2.64 1.49 -0.22", "O 3.12 -1.51 -0.07", "O 2.62 -1.45 2.94"], "next_state_found": {"method": "HSE06", "higher_by_eV": {"HSE06": 0.14}, "net_spin_μB": 1, "structure": "One Ta lies on a 7-fold site of Zr, with 7 O at 1.99 to 2.22 Å. One Ga lies on a 7-fold site of Zr, with 7 O at 2.09 to 2.68 Å. Those two atoms are 3.47 Å apart. Its largest moments, in μB, are 0.55 on Ta."}}, {"method": "HSE06", "charge": -4, "stable_for_fermi_levels_eV": null, "net_spin_μB": 0, "structure": "One Ga lies on a 7-fold site of Zr, with 7 O at 2.09 to 2.67 Å. One Ta lies on a 7-fold site of Zr, with 7 O at 1.92 to 2.32 Å. Those two atoms are 3.20 Å apart.", "energy_eV": {"HSE06": -5315.9}, "of_which_Kumagai_Oba_correction_eV": 1.49}], "search": {"charges_tried": [-6, -5, -4, -3, -2, -1, 0, 1, 2, 3], "r2SCAN_relaxations_in_the_small_cell": 539, "r2SCAN_relaxations_in_the_main_cell": 56, "HSE06_relaxations": 28}, "host_crystal": {"lattice": "relaxed in r²SCAN", "primitive_cell_Å": ["5.1540 0.0000 -0.0098", "0.0000 5.2256 0.0000", "-0.8618 0.0000 5.2606"], "atoms_Å": ["Zr 0.9036 0.2201 1.5249", "Zr 3.3885 5.0055 3.7259", "Zr 3.8195 2.8328 1.0956", "Zr 0.4727 2.3927 4.1552", "O -0.1904 3.8812 2.7459", "O 4.4826 1.3444 2.5049", "O 4.0516 1.2684 5.1352", "O 0.2405 3.9572 0.1156", "O 1.6574 0.8734 3.4432", "O 2.6348 4.3522 1.8076", "O 2.2039 3.4861 4.4379", "O 2.0883 1.7394 0.8129"], "static_permittivity_in_r2SCAN_xx_yy_zz": [22.5, 21.0, 16.8], "supercells": {"small": {"atoms": 72, "nearest_image_Å": 9.6}, "main": {"atoms": 144, "nearest_image_Å": 12.5, "matrix": [[-1, -2, -1], [1, -2, 1], [-2, 1, 1]], "k_point": [0.23, -0.23, 0.208]}, "large": {"atoms": 288, "nearest_image_Å": 16}}}, "notes_on_the_results": {"notes_with_values_in_HSE06_unless_they_name_another_method": ["Ga_Zr–Ta_Zr(-3) has more electrons than such parts usually hold, near the conduction band, so some may be the host's own.", "Ga_Zr–Ta_Zr(+2) has a state in which atoms of the host have joined or left their sites to take the further holes, which isn't counted. It would lie under the less positive charges for a Fermi level below 1.03 eV. The state that is given lies 1.13 eV above it.", "Ga_Zr–Ta_Zr(+3) has a state in which atoms of the host have joined or left their sites to take the further holes, which isn't counted. It would lie under the less positive charges for a Fermi level below 0.61 eV.", "Ga_Zr(+1) has a state in which atoms of the host have joined or left their sites to take the further holes, which isn't counted. It would lie under the less positive charges for a Fermi level below 1.09 eV. The state that is given lies 0.91 eV above it.", "Ga_Zr(+2) has a state in which atoms of the host have joined or left their sites to take the further holes, which isn't counted. It would lie under the less positive charges for a Fermi level below 0.99 eV. The state that is given lies 1.46 eV above it.", "Ta_Zr(+3) has a state in which atoms of the host have joined or left their sites to take the further holes, which isn't counted. It would lie under the less positive charges for a Fermi level below 0.52 eV.", "In HSE06 the host traps a hole by itself, 0.17 eV from the band's edge, so a further one that a defect holds no more than 0.05 eV deeper isn't counted."]}, "run_times": ["search of many r²SCAN relaxations, four at a time, in the small cell, 13 runs (72 atoms): 719 to 1,896 s each on 16 vCPUs (AMD EPYC).", "r²SCAN relaxation, in the main cell, 58 runs: 39 to 414 s each on 8 vCPUs (AMD EPYC).", "HSE06 band edges, in the primitive cell (12 atoms): 15 s on 32 vCPUs (AMD EPYC).", "r²SCAN band edges, in the primitive cell, 2 runs (12 atoms): 4 to 33 s each on 32 vCPUs (AMD EPYC).", "HSE06 relaxation, in the main cell, 29 runs: 6 to 28 s each on one H100.", "r²SCAN relaxation, in the large cell, 7 runs: 4 to 12 s each on one H100.", "PBE0 relaxation, in the main cell, 7 runs: 6 to 13 s each on one H100.", "PBE0 band edges, in the primitive cell (12 atoms): 13 s on 32 vCPUs (AMD EPYC)."]}